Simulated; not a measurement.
{"formula": "Co2FeF8", "space_group": "Fmm2", "property": "band gap and magnetic moments under pressure", "method": {"name": "r²SCAN+U (U = 2.3 eV on Co and 2.5 eV on Fe), from cells of slightly less and more volume with the shape and atoms relaxed, at 0 K", "program": "dft", "known_error": "In our tests of r²SCAN on nine mostly stiff crystals without moments, the gap's dE/d ln V was on average 1.0 eV from the measured one and its dE/dP 7 meV per GPa, though a soft crystal's error per GPa can be many times that, and those tests say nothing of a magnet's slopes."}, "notes": ["The remaining notes are on the crystal's structure and ground state.", "In our tests on five chlorides and bromides, the gap in r²SCAN with a U was up to 1.5 eV too narrow. We have tested no fluoride, whose gap may be several eV too narrow.", "r²SCAN+U can choose the wrong magnetic order, or give one to a crystal that really has none.", "With a U, an order of the d orbitals can distort a crystal far more than it really does."], "structure": {"cell": {"a": 6.49, "b": 6.65, "c": 11.134}, "sites": [["Co", "4a", 0, 0, 0], ["Co", "4a", 0, 0, 0.3407], ["Fe", "4a", 0, 0, 0.6459], ["F", "8c", 0, 0.2098, 0.1235], ["F", "8c", 0, 0.2122, 0.8904], ["F", "8d", 0.1998, 0, 0.5039], ["F", "8d", 0.2332, 0, 0.7466]], "relaxed_in": "r²SCAN+U (U = 2.3 eV on Co and 2.5 eV on Fe)", "starting_structure": "a calculated one from the Open Quantum Materials Database"}, "values": {"gap_slope_with_pressure_meV_per_GPa": -31.7, "gap_slope_with_log_volume_eV": 3.62, "least_direct_gap_slope_with_log_volume_eV": 3.8, "log_moment_slope_with_log_volume": 0.08, "hydrostatic_bulk_modulus_GPa": 114}, "ground_state": {"method": "r²SCAN+U", "program": "dft", "energy_above_hull_meV_per_atom": 62, "band_gap_eV": 1.0, "magnetic_order": "antiferromagnetic"}, "notes_on_the_results": {"notes": ["With 2% less and more volume (steps of 0.02 in ln V), and the shape and atoms relaxed, in the same magnetic order, the pressure changes by +2.40 and −2.17 GPa, which is a bulk modulus of 114 GPa. Each 1% of volume changes a by 0.14%, b by 0.23% and c by 0.63%.", "The r²SCAN+U gap changes by −74 meV when squeezed and by +71 meV when stretched, so dE/d ln V is 3.62 eV and dE/dP is −31.7 meV per GPa.", "The least direct gap changes by −75 meV when squeezed and by +77 meV when stretched, so its dE/d ln V is 3.80 eV and its dE/dP is −33.2 meV per GPa.", "The integral of the spin density's size, which is 1.02 μB per atom, changes by −0.16% when squeezed and by +0.16% when stretched, so d ln m/d ln V is 0.08.", "The remaining notes are on the crystal's structure and ground state.", "The crystal's relaxation began in space group I-4 with 11 atoms in the primitive cell, and didn't keep that symmetry."]}, "run_times": {"this_property": ["r²SCAN+U relaxation in a fixed cell, 7 runs (22 atoms, 180 k-points, spin-polarised): from 38 s (1 step) to 4.1 min (5 steps) on 16 vCPUs, summing to 18 min.", "r²SCAN+U single point with band energies, 3 runs (22 atoms, 180 k-points, bands at 52 k-points, spin-polarised): 37 to 46 s each on 16 vCPUs, summing to 2.1 min.", "Together these used 5.3 vCPU-hours."]}}